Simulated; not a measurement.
{"formula": "V4FeRu5", "space_group": "P4/mmm", "property": "magnetic moments under pressure", "method": {"name": "r²SCAN, from cells of slightly less and more volume with the shape and atoms relaxed, at 0 K", "program": "dft", "known_error": "In our tests of r²SCAN on three strongly magnetic metals, the net moment's fall with pressure was within 12% of the measured one in two of them, but three times too small in YFe₂, and in 29 crystals whose d ln m/d ln V was 1 or more, another meta-GGA found no magnetic order in half, and typically differed by a factor of two in the rest."}, "notes": ["The remaining notes are on the crystal's structure and ground state.", "r²SCAN puts the magnetic metals Cr, Fe and Co too low in energy beside many of their compounds, so one that has been made can seem unstable, most of all where that element is among its competing phases.", "r²SCAN can give a metal moments that are too large, or that the real one lacks, and can choose the wrong order."], "structure": {"cell": {"a": 3, "c": 14.861}, "sites": [["V", "2g", 0, 0, 0.1945], ["V", "2g", 0, 0, 0.399], ["Fe", "1a", 0, 0, 0], ["Ru", "1d", 0.5, 0.5, 0.5], ["Ru", "2h", 0.5, 0.5, 0.1022], ["Ru", "2h", 0.5, 0.5, 0.3004]], "relaxed_in": "r²SCAN", "starting_structure": "a calculated one from the Alexandria database"}, "values": {"log_moment_slope_with_log_volume": 2.46, "hydrostatic_bulk_modulus_GPa": 246}, "ground_state": {"method": "r²SCAN", "program": "dft", "energy_above_hull_meV_per_atom": 8, "magnetic_order": "ferrimagnetic"}, "notes_on_the_results": {"notes": ["With 2% less and more volume (steps of 0.02 in ln V), and the shape and atoms relaxed, in the same magnetic order, the pressure changes by +5.15 and −4.68 GPa, which is a bulk modulus of 246 GPa. Each 1% of volume changes a by 0.32% and c by 0.35%.", "The integral of the spin density's size, which is 0.85 μB per atom, changes by −4.75% when squeezed and by +5.10% when stretched, so d ln m/d ln V is 2.46. The net moment changes by +0.067 and −0.065 μB per formula unit."]}, "run_times": {"this_property": ["r²SCAN relaxation in a fixed cell, 5 runs (10 atoms, 676 k-points, spin-polarised): from 14 s (1 step) to 34 s (3 steps) on 16 vCPUs (Intel Xeon), summing to 2.1 min."]}}